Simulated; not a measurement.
{"formula": "Li2Mg2PdAuGa2", "space_group": "P-4m2", "property": "Mössbauer parameters", "of": {"nucleus": "197Au"}, "method": {"name": "r²SCAN", "program": "dft", "known_error": "In our tests on ten salts, and no alloy, its splittings missed the measured ones by 0.4 mm/s on average, and by as much where they were small."}, "notes": ["The parameters are for atoms at rest. They are calculated with harder PAW data than usual. Velocities are for the γ ray of 77.3 keV. The splitting has the sign of eQVzz, for the ground level's tabulated quadrupole moment Q of +547 mb (Stone, IAEA, INDC(NDS)-0833, 2021).", "Spin–orbit coupling is left out, which can move the gradients at and beside Au. In our tests it moved some heavy elements' by next to nothing, and Bi's in Bi₂Se₃ by over half.", "The line was fitted to shifts from −1.47 to +2.45 mm/s, so one outside that range may be further off."], "values": {"sites": {"Au": {"isomer_shift_mm_per_s": null}}}, "structure": {"cell": {"a": 4.433, "c": 6.299}, "sites": [["Li", "1a", 0, 0, 0], ["Li", "1c", 0.5, 0.5, 0.5], ["Mg", "2g", 0, 0.5, 0.2445], ["Pd", "1b", 0.5, 0.5, 0], ["Au", "1d", 0, 0, 0.5], ["Ga", "2g", 0, 0.5, 0.7623]], "relaxed_in": "r²SCAN", "starting_structure": "a calculated one from the Open Quantum Materials Database"}, "ground_state": {"method": "r²SCAN", "program": "dft", "energy_above_hull_meV_per_atom": 7, "magnetic_order": "none"}, "notes_on_the_results": {"notes": ["At Au the isomer shift comes out as +4.38 mm/s.", "At Au the calculation gives a quadrupole splitting of −0.01 mm/s, from Vzz = −0.074 along c and η = 0 (a coarser mesh of k-points changes it by 0.05 mm/s), with Vzz in 10²¹ V/m². The mesh changes the quadrupole splitting by more than its size, so it isn't given as a value.", "By Löwdin's projections, Au's d orbitals hold 9.69 electrons, and dxy + dx²−y² − (dxz + dyz)/2 − dz² is +0.01, with z along the axis of Vzz. These counts move charge from anions to cations, so they compare only between sites with like neighbours, and to about 0.03 electron. A positive imbalance makes Vzz more positive, but uneven p orbitals, which aren't counted, often outweigh it.", "The isomer shift is against a source in Pt, from the density at the nucleus by a straight line that is fitted to the measured shifts of 12 sites. It misses those by nearly a fifth of their range, so the shift isn't given as a value."]}, "run_times": {"this_property": ["r²SCAN single point with electric field gradients (8 atoms, 3,042 k-points, 800 eV cutoff): 53 s on 16 vCPUs (Intel Xeon).", "r²SCAN single point with electric field gradients (8 atoms, 1,372 k-points, 800 eV cutoff): 66 s on 4 vCPUs (AMD EPYC).", "r²SCAN single point (8 atoms, 720 k-points): 27 s on 4 vCPUs (Intel Xeon).", "Together these used 20 vCPU-minutes."]}}